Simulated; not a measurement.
{"material": "amorphous B₀.₉Ti₀.₁O₁.₅₅ on GaN", "family": "amorphous insulators on GaN and silicon carbide", "design": {"channel": "GaN", "host": "B", "guest": "Ti", "share": 0.1, "nitrogen": 0}, "what": "one cell of amorphous B₀.₉Ti₀.₁O₁.₅₅", "formula": "Ti5B46O79", "method": "Quenched from the melt with the learned potential PET-MAD, which also gave the vibrations, and relaxed with its cell in r²SCAN (our DFT code). The gap with vibrations is from one snapshot, so its difference from the gap at rest is noisy. A gap is at Γ. It passes over one filled level for every 20 anions, and up to as many empty ones that are spread over fewer than ten atoms. The optical permittivity is from r²SCAN in VASP.", "check_against_measurements": {"summary": "Barriers for holes were compared with 18 photoemission values from three groups, mostly of simple oxides on GaN. A change of insulator within one group's values was 0.63 eV off, against 1.03 eV for predicting no change, but among the metal oxides alone it was hardly better than predicting no change. Barriers for electrons failed the same check (1.6 eV off, no better than no change), and oxynitrides, the interface's own dipole and the other properties are unchecked.", "properties": {"barrier for holes": {"bar": "missed, with an error in a change of 0.63 eV, where 0.5 was allowed and predicting no change gives 1.03", "least_change_taken_as_resolved": "0.65 eV"}}, "failed": {"barrier for electrons": "an error in a change of 1.63 eV, against a bar of 0.50 and 1.60 for predicting no change"}}, "caveats": ["The hybrid's gaps of these glasses can miss those of real films by about 2 eV either way. Silica's is 9.9 eV against a measured 8.9 (Afanas'ev and Stesmans, 2000), and MgO's barriers on GaN are 2.3 eV for holes and 0.1 for electrons, against a measured 1.2 and 2.8 (Supardan and colleagues, 2019)."], "caution": "Some of these results are doubtful; see the notes after them.", "quench_ps": 13.8, "partly_crystallised": false, "density_g_cm3": 1.523, "optical_permittivity_zz": 2.026, "gap_ev": {"r2scan": 4.799, "hse06": 6.194, "dielectric_dependent_pbe0": 9.693, "dielectric_dependent_pbe0_with_vibrations": 8.91}, "cations": {"B": {"anions_around": 3.0, "median_bond_angstrom": 1.365}, "Ti": {"anions_around": 4.0, "median_bond_angstrom": 1.805}}, "largest_force_left_ev_angstrom": 0.272, "structure_from_learned_potential": {"lattice_angstrom": [[12.513, 0.0, 0.0], [0.0, 12.513, 0.0], [0.0, 0.0, 12.513]], "sites_fractional": [["Ti", 0.216, 0.5443, 0.5679], ["O", 0.5789, 0.6888, 0.8551], ["O", 0.7094, 0.2634, 0.7776], ["B", 0.2188, 0.9879, 0.6984], ["B", 0.1125, 0.3457, 0.6152], ["B", 0.9879, 0.6165, 0.2659], ["O", 0.1203, 0.2622, 0.6855], ["O", 0.0572, 0.2012, 0.3691], ["Ti", 0.6048, 0.1657, 0.7743], ["O", 0.5587, 0.9059, 0.6121], ["O", 0.4393, 0.7677, 0.6671], ["B", 0.6385, 0.7024, 0.2883], ["O", 0.1943, 0.931, 0.607], ["O", 0.3356, 0.2938, 0.754], ["Ti", 0.553, 0.862, 0.9341], ["O", 0.1809, 0.2781, 0.058], ["O", 0.6857, 0.7242, 0.3836], ["O", 0.9986, 0.6984, 0.3369], ["B", 0.5113, 0.8078, 0.5968], ["O", 0.1425, 0.4449, 0.6444], ["O", 0.3458, 0.3947, 0.3036], ["O", 0.5411, 0.7541, 0.506], ["B", 0.463, 0.6001, 0.2644], ["O", 0.9309, 0.6009, 0.9376], ["O", 0.4509, 0.1112, 0.2521], ["B", 0.7667, 0.8913, 0.0377], ["O", 0.7549, 0.6235, 0.8702], ["B", 0.2636, 0.964, 0.0774], ["O", 0.7483, 0.4505, 0.2388], ["O", 0.3978, 0.5729, 0.3468], ["B", 0.4088, 0.0903, 0.1528], ["O", 0.0426, 0.8446, 0.532], ["B", 0.3854, 0.6769, 0.6972], ["B", 0.8252, 0.6209, 0.9532], ["Ti", 0.0066, 0.7131, 0.4814], ["B", 0.9429, 0.8735, 0.1023], ["O", 0.166, 0.3359, 0.2876], ["B", 0.5125, 0.5527, 0.0772], ["B", 0.6294, 0.3595, 0.4834], ["O", 0.5158, 0.9798, 0.0043], ["B", 0.0966, 0.8823, 0.6173], ["B", 0.7564, 0.4334, 0.615], ["B", 0.6988, 0.648, 0.1079], ["O", 0.3028, 0.2106, 0.311], ["B", 0.6455, 0.7322, 0.4852], ["O", 0.8232, 0.1053, 0.2242], ["O", 0.1145, 0.5974, 0.8991], ["O", 0.8665, 0.847, 0.0285], ["B", 0.0808, 0.222, 0.4732], ["O", 0.9992, 0.2656, 0.0064], ["O", 0.0254, 0.8045, 0.1114], ["O", 0.6846, 0.8388, 0.992], ["O", 0.75, 0.5338, 0.574], ["B", 0.0761, 0.2606, 0.0833], ["O", 0.7539, 0.984, 0.096], ["B", 0.0696, 0.8241, 0.814], ["B", 0.5182, 0.4598, 0.9006], ["B", 0.8361, 0.0187, 0.1609], ["B", 0.3757, 0.3282, 0.8495], ["B", 0.4673, 0.6951, 0.8666], ["B", 0.2284, 0.9233, 0.8826], ["B", 0.0176, 0.6457, 0.8905], ["O", 0.0448, 0.2326, 0.1849], ["O", 0.0793, 0.3252, 0.5113], ["O", 0.5546, 0.1389, 0.9074], ["B", 0.2231, 0.3358, 0.975], ["O", 0.5282, 0.3435, 0.5217], ["O", 0.711, 0.3528, 0.5567], ["O", 0.2793, 0.9663, 0.9688], ["O", 0.1381, 0.8605, 0.8932], ["O", 0.6477, 0.0449, 0.7061], ["B", 0.4516, 0.2699, 0.4979], ["O", 0.8967, 0.5559, 0.2708], ["O", 0.3156, 0.6248, 0.6349], ["O", 0.0549, 0.8781, 0.7202], ["O", 0.4366, 0.7669, 0.9408], ["B", 0.5893, 0.953, 0.7054], ["B", 0.7173, 0.3667, 0.3014], ["O", 0.474, 0.3772, 0.8462], ["O", 0.1085, 0.1395, 0.5405], ["O", 0.4548, 0.5485, 0.1685], ["O", 0.8198, 0.3645, 0.8931], ["O", 0.8966, 0.4368, 0.1192], ["B", 0.3976, 0.2542, 0.6738], ["O", 0.1907, 0.7209, 0.1314], ["O", 0.2701, 0.9421, 0.7832], ["B", 0.0903, 0.2559, 0.2813], ["O", 0.7158, 0.7163, 0.5673], ["B", 0.5082, 0.0885, 0.9915], ["O", 0.7554, 0.2651, 0.2892], ["O", 0.8947, 0.6539, 0.5511], ["B", 0.1472, 0.6202, 0.1323], ["O", 0.6085, 0.6039, 0.0641], ["O", 0.4544, 0.1432, 0.0682], ["O", 0.4901, 0.2015, 0.6953], ["B", 0.1333, 0.8133, 0.122], ["O", 0.3268, 0.02, 0.1456], ["B", 0.1564, 0.5199, 0.9645], ["O", 0.7828, 0.2434, 0.1002], ["O", 0.8023, 0.4168, 0.7126], ["B", 0.4058, 0.1745, 0.3268], ["O", 0.0074, 0.7372, 0.8318], ["O", 0.1711, 0.4195, 0.9262], ["B", 0.7761, 0.3482, 0.794], ["O", 0.465, 0.2042, 0.4126], ["O", 0.323, 0.3104, 0.9422], ["O", 0.3664, 0.2621, 0.5683], ["O", 0.1889, 0.5436, 0.0658], ["O", 0.1814, 0.9099, 0.123], ["O", 0.19, 0.0924, 0.7087], ["O", 0.6113, 0.5009, 0.8601], ["O", 0.6435, 0.386, 0.3792], ["O", 0.4005, 0.6404, 0.8002], ["B", 0.8505, 0.4808, 0.207], ["B", 0.648, 0.6039, 0.8657], ["O", 0.9301, 0.9619, 0.1658], ["B", 0.7899, 0.6347, 0.566], ["B", 0.1383, 0.1629, 0.6438], ["O", 0.4711, 0.498, 0.9918], ["B", 0.339, 0.4834, 0.3667], ["O", 0.5325, 0.6815, 0.2811], ["O", 0.276, 0.4803, 0.4549], ["O", 0.1192, 0.6354, 0.5179], ["B", 0.2711, 0.3145, 0.3021], ["O", 0.5617, 0.9079, 0.8007], ["O", 0.0655, 0.588, 0.1953], ["Ti", 0.8706, 0.3294, 0.0237], ["O", 0.7939, 0.632, 0.0576], ["B", 0.7865, 0.2053, 0.203], ["O", 0.7044, 0.7033, 0.2012]]}, "structure_after_r2scan": {"lattice_angstrom": [[13.197, -1.113, -0.105], [-1.113, 13.728, -0.235], [-0.105, -0.235, 12.13]], "sites_fractional": [["Ti", 0.2193, 0.5828, 0.556], ["O", 0.6107, 0.6684, 0.8774], ["O", 0.6682, 0.2637, 0.7858], ["B", 0.1073, 0.0489, 0.7139], ["B", 0.1219, 0.3838, 0.6003], ["B", 0.9829, 0.5978, 0.2746], ["O", 0.1047, 0.3108, 0.6751], ["O", 0.0779, 0.2412, 0.3427], ["Ti", 0.5662, 0.1601, 0.7683], ["O", 0.6199, 0.8967, 0.6234], ["O", 0.4751, 0.7737, 0.6414], ["B", 0.6771, 0.6542, 0.3108], ["O", 0.0799, 0.9912, 0.6211], ["O", 0.3281, 0.2844, 0.7163], ["Ti", 0.553, 0.8793, 0.9396], ["O", 0.1571, 0.3323, 0.0206], ["O", 0.7207, 0.6663, 0.4133], ["O", 0.0082, 0.6874, 0.3287], ["B", 0.5715, 0.8023, 0.603], ["O", 0.1569, 0.4786, 0.6315], ["O", 0.3659, 0.4315, 0.3305], ["O", 0.615, 0.74, 0.5365], ["B", 0.4889, 0.6106, 0.2594], ["O", 0.9316, 0.5846, 0.9315], ["O", 0.4049, 0.1275, 0.2455], ["B", 0.7462, 0.8888, 0.0797], ["O", 0.7632, 0.6019, 0.8739], ["B", 0.2178, 0.9519, 0.0813], ["O", 0.8237, 0.3745, 0.3575], ["O", 0.4116, 0.6045, 0.3331], ["B", 0.3662, 0.0795, 0.1496], ["O", 0.0539, 0.8524, 0.4977], ["B", 0.4214, 0.6863, 0.6754], ["B", 0.8337, 0.5967, 0.9547], ["Ti", 0.0228, 0.718, 0.476], ["B", 0.9155, 0.8537, 0.1057], ["O", 0.1992, 0.3675, 0.2659], ["B", 0.5287, 0.5387, 0.0733], ["B", 0.6718, 0.3243, 0.5185], ["O", 0.4717, 0.9653, 0.9872], ["B", 0.0653, 0.8918, 0.6023], ["B", 0.7889, 0.441, 0.6676], ["B", 0.725, 0.597, 0.1216], ["O", 0.3203, 0.2621, 0.2722], ["B", 0.6902, 0.6864, 0.5181], ["O", 0.9045, 0.0995, 0.2125], ["O", 0.0941, 0.5873, 0.8544], ["O", 0.8144, 0.8234, 0.0733], ["B", 0.0905, 0.2625, 0.4526], ["O", 0.9796, 0.3467, 0.0035], ["O", 0.9803, 0.7881, 0.0916], ["O", 0.649, 0.8625, 0.041], ["O", 0.8441, 0.5313, 0.6478], ["B", 0.0629, 0.3308, 0.0635], ["O", 0.7771, 0.9816, 0.1254], ["B", 0.0542, 0.7978, 0.7909], ["B", 0.5114, 0.4566, 0.8859], ["B", 0.877, 0.0105, 0.1626], ["B", 0.3554, 0.3354, 0.8142], ["B", 0.5169, 0.6871, 0.8444], ["B", 0.1547, 0.9493, 0.8843], ["B", 0.0071, 0.6274, 0.866], ["O", 0.0444, 0.3029, 0.171], ["O", 0.1057, 0.3594, 0.4892], ["O", 0.5157, 0.1165, 0.8971], ["B", 0.2082, 0.3753, 0.9328], ["O", 0.5695, 0.3242, 0.5304], ["O", 0.7365, 0.3886, 0.5832], ["O", 0.2157, 0.9811, 0.9744], ["O", 0.1044, 0.8536, 0.8775], ["O", 0.6115, 0.0566, 0.6978], ["B", 0.4814, 0.2806, 0.4768], ["O", 0.9144, 0.5269, 0.322], ["O", 0.3277, 0.6505, 0.6327], ["O", 0.0577, 0.8253, 0.6846], ["O", 0.4776, 0.7604, 0.8992], ["B", 0.6141, 0.9596, 0.7122], ["B", 0.7816, 0.2786, 0.3702], ["O", 0.4553, 0.3827, 0.8232], ["O", 0.0878, 0.1894, 0.5271], ["O", 0.4709, 0.5622, 0.1589], ["O", 0.7619, 0.3385, 0.9429], ["O", 0.8421, 0.4196, 0.1704], ["B", 0.3965, 0.2493, 0.6483], ["O", 0.1219, 0.7066, 0.0812], ["O", 0.1465, 0.0165, 0.8076], ["B", 0.109, 0.3033, 0.2595], ["O", 0.7363, 0.6463, 0.603], ["B", 0.466, 0.0635, 0.9791], ["O", 0.8142, 0.2012, 0.3171], ["O", 0.9096, 0.6699, 0.5485], ["B", 0.0912, 0.6095, 0.0998], ["O", 0.6333, 0.5584, 0.0706], ["O", 0.414, 0.1098, 0.0543], ["O", 0.462, 0.1917, 0.6878], ["B", 0.0844, 0.7925, 0.0975], ["O", 0.2866, 0.004, 0.1554], ["B", 0.135, 0.5281, 0.9254], ["O", 0.8229, 0.2158, 0.1214], ["O", 0.7971, 0.4064, 0.7706], ["B", 0.401, 0.2154, 0.2963], ["O", 0.9965, 0.71, 0.8113], ["O", 0.1852, 0.4568, 0.8835], ["B", 0.7412, 0.3361, 0.8316], ["O", 0.479, 0.2548, 0.3683], ["O", 0.2883, 0.3341, 0.8966], ["O", 0.3936, 0.2665, 0.5377], ["O", 0.1301, 0.5404, 0.0369], ["O", 0.1512, 0.8764, 0.1198], ["O", 0.099, 0.1462, 0.7163], ["O", 0.6052, 0.4954, 0.847], ["O", 0.7067, 0.2594, 0.4462], ["O", 0.4644, 0.6372, 0.7561], ["B", 0.8619, 0.4394, 0.2805], ["B", 0.659, 0.588, 0.8685], ["O", 0.9469, 0.9473, 0.1493], ["B", 0.8301, 0.6141, 0.5978], ["B", 0.0963, 0.2142, 0.6383], ["O", 0.4761, 0.4893, 0.9845], ["B", 0.3463, 0.5233, 0.3636], ["O", 0.5789, 0.6678, 0.2912], ["O", 0.2688, 0.5349, 0.4318], ["O", 0.128, 0.6609, 0.5231], ["B", 0.2958, 0.3535, 0.2921], ["O", 0.6145, 0.9244, 0.8169], ["O", 0.0295, 0.5722, 0.1815], ["Ti", 0.8502, 0.3328, 0.0567], ["O", 0.8124, 0.6012, 0.0643], ["B", 0.8471, 0.1741, 0.2168], ["O", 0.7379, 0.6271, 0.2296]]}, "notes_on_the_results": {"known_limit": "Against 12 measured cases on GaN and SiC, ten of this method's conduction edges were within about 0.8 eV, as often high as low. MgO's was about 3 eV too low, and that of an oxide of Al and Ti 1.5 eV too high. So a change in the barrier for electrons between insulators was no better than predicting none. "}, "run_times": ["r²SCAN and HSE06 on the channel's crystal in our DFT code (4 atoms): 11 s on 16 vCPUs (Intel Xeon).", "melt, quench and vibrations of the glass with PET-MAD, 6 runs (130 atoms): 2,050 to 2,421 s each on 4 vCPUs (Intel Xeon).", "r²SCAN relaxation of the glass in our DFT code, 6 runs (130 atoms): 234 to 874 s each on 16 vCPUs (AMD EPYC).", "levels of the glass in our DFT code, once with HSE06 and twice with dielectric-dependent PBE0, 6 runs (130 atoms): 256 to 439 s each on 16 vCPUs (AMD EPYC).", "melt and quench of the insulator on the channel with PET-MAD, 10 runs (307 atoms): 1,335 to 2,073 s each on 16 vCPUs (AMD EPYC, Intel Xeon).", "r²SCAN relaxation of the stack in our DFT code, 10 runs (397 atoms): 421 to 1,012 s each on 16 vCPUs (AMD EPYC, Intel Xeon)."]}